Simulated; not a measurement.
{"formula": "Pd2PtAg6", "space_group": "C2/m", "property": "plasma frequency and Fermi velocity", "method": {"name": "r²SCAN", "program": "The DFT code and BoltzTraP2 26.3.1", "known_error": "In our tests on 28 metals, its plasma frequencies missed the measured ones by 13% in the median and were mostly too high, most of all in the magnets Fe and FeSn, at 1.7 and 2.6 times the measured."}, "notes": ["BoltzTraP2 interpolated the bands from 2896 irreducible k-points. The sums over the Fermi surface are at 300 K, without spin–orbit coupling. The plasma frequency is Drude's, unscreened. All electrons are taken to have one mean free path λ, which isn't calculated. Correlations that make electrons heavier are left out."], "structure": {"cell": {"a": 8.983, "b": 4.061, "c": 8.527, "beta": 108.31}, "sites": [["Pd", "4i", 0.3344, 0, 0.4454], ["Pt", "2a", 0, 0, 0], ["Ag", "4i", 0.0033, 0, 0.3363], ["Ag", "4i", 0.3317, 0, 0.7751], ["Ag", "4i", 0.3342, 0, 0.1115]], "relaxed_in": "r²SCAN", "starting_structure": "a calculated one from the Alexandria database"}, "values": {"plasma_frequency_eV": 5.32, "rms_fermi_velocity_1e5_m_per_s": 8.54, "resistivity_times_mean_free_path_1e-16_ohm_m2": 15.5, "lowest_plasma_frequency_eV": 4.71, "highest_plasma_frequency_eV": 5.77, "resistivity_times_mean_free_path_along_best_axis_1e-16_ohm_m2": 13.6, "resistivity_times_mean_free_path_along_worst_axis_1e-16_ohm_m2": 19.1}, "ground_state": {"method": "r²SCAN", "program": "dft", "energy_above_hull_meV_per_atom": 26, "magnetic_order": "none"}, "notes_on_the_results": {"notes": ["The plasma frequency is 5.77 eV at 8° from c, 5.43 at 8° from the normal to the bc plane and 4.71 along b, with a root mean square of 5.32. On their own k-mesh, these sums have 0.24 states per eV and atom at the Fermi level.", "The resistivity times λ is 13.6 × 10⁻¹⁶ Ω m² at 7° from [10−1], 14.7 at 10° from [101] and 19.1 along b, with a harmonic mean of 15.5."]}, "run_times": {"this_property": ["r²SCAN single point with band energies, 10 runs (9 atoms, 300 k-points): from 16 s (bands at 163 k-points) to 31 s (bands at 616 k-points) on 16 vCPUs (AMD EPYC), summing to 3.8 min.", "BoltzTraP2, band interpolation and Boltzmann transport, 4 runs (9 atoms, 5 bands): from 12 s (163 irreducible k-points) to 69 s (2,896 irreducible k-points) on 4 vCPUs (AMD EPYC), summing to 1.9 min.", "Together these used 68 vCPU-minutes."]}}